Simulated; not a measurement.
{"formula": "GePoO4", "space_group": "I4_1/amd", "property": "Bader charges", "method": {"name": "r²SCAN, with Bader's analysis of the density", "program": "our DFT code", "known_error": "In our tests on over 100 crystals, our DFT code's and VASP's mean charges of an element differed by 0.01 e in the median, and by about 0.3 e at most, in perchlorates, where our DFT code's match a calculation with all the electrons."}, "notes": ["A Bader charge is not an oxidation state: in a salt it's usually smaller, and in an alloy it also counts how the atoms share the space.", "Our own script averages the atoms' charges, and gives any maximum of the density on a bond between two like atoms of a non-metal or metalloid to those atoms.", "The values leave out spin–orbit coupling.", "The remaining notes are on the crystal's structure and ground state.", "Nearly all the compounds of Po from which the hull is built are copies of like elements' compounds, so a missing competing phase is likelier than usual.", "Without spin–orbit coupling, the gap in r²SCAN of a compound of Pb, Bi or Po can be far wider than the real one, as it is in PbTe and Bi₂Te₃.", "With spin–orbit coupling a gap in r²SCAN is usually too narrow, so it needn't be nearer the real one than the gap without."], "values": {"mean_charges_e": {"Ge": 2.45, "Po": 2.62, "O": -1.27}, "mean_basin_volumes_Å3": {"Ge": 8.2, "Po": 14.1, "O": 14.4}}, "structure": {"origin_choice": 2, "cell": {"a": 7.043, "c": 6.44}, "sites": [["Ge", "4a", 0, 0.75, 0.125], ["Po", "4b", 0, 0.25, 0.375], ["O", "16h", 0, 0.0681, 0.6888]], "relaxed_in": "r²SCAN", "starting_structure": "a guess, made by putting other elements into another crystal's structure, with its cell estimated from like compounds, by learned potentials and a fit to DFT's volumes"}, "ground_state": {"method": "r²SCAN", "program": "our DFT code", "energy_above_hull_meV_per_atom": 36, "magnetic_order": "none"}, "notes_on_the_results": {"notes": ["The remaining notes are on the crystal's structure and ground state.", "Another structure of this formula, one built by analogy with a form of ThGeO₄, in space group I4_1/a, lies 22 meV per atom below the crystal."]}, "run_times": {"this_property": ["Our DFT code, r²SCAN single point with Bader charges (12 atoms, 256 k-points): 21 s on 4 vCPUs (Intel Xeon)."]}}